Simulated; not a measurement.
{"formula": "RaSrCu3AmO7", "space_group": "Pmm2", "property": "magnetic ground state among collinear orders", "method": {"name": "r²SCAN+U (U = 3 eV on Cu)", "program": "dft", "known_error": "It can choose the wrong order, or give one to a crystal that really has none, and on three antiferromagnets of divalent Cu in our tests, r²SCAN with a U made the strongest coupling 1.3 to 1.9 times the measured one."}, "notes": ["The moments are spins alone, and a site's is that within a sphere whose radius is about 0.4 of its atom's shortest bond.", "A label such as Cu1 counts that element's sites, in the structure's order.", "The values with spin–orbit coupling rest on a further run, with no atom moved and the spins started along c. All the others leave it out.", "Nearly all the compounds of Am and Ra from which the hull is built are copies of like elements' compounds, so a missing competing phase is likelier than usual.", "A partly filled 5f shell has several states in r²SCAN, and a calculation can end in one that is up to 0.1 eV per atom above the lowest, with another gap and another ranking of the magnetic orders. In our tests against measurement, r²SCAN bound trivalent americium too weakly, by about 0.8 eV for each Am atom, and tetravalent by 0.4. So it can make americium divalent where it really isn't.", "The moments on americium are the spins alone, without the orbital moment. In trivalent americium, the usual kind, the orbital moment cancels the spin, so americium may really have no moment.", "r²SCAN puts the filled 5f levels of americium too high and the empty ones too low, which can close a gap."], "caution": "Some of these results are doubtful; see the notes after them.", "values": {"magnetic_order": "antiferromagnetic", "kind_of_order_is_decided_in_this_method": true, "net_moment_μB_per_formula_unit": 0.0, "site_moments_μB": {"Cu1": [-0.06, -0.1], "Cu2": [0.6, -0.6], "Cu3": [0.58, -0.58], "Am": [5.11, -5.11]}, "with_spin_orbit": {"sizes_of_spin_moments_μB": {"Cu": {"from": 0.17, "to": 0.6}, "Am": 4.88}, "net_spin_moment_μB_per_formula_unit": 0.24}, "without_it_on_the_same_k_points": {"sizes_of_spin_moments_μB": {"Cu": {"from": 0.17, "to": 0.61}, "Am": 5.1}, "net_spin_moment_μB_per_formula_unit": 0.25}, "list_of_orders": [{"order": "spins opposed in half of the Am–Cu2 pairs at 3.25 Å, none of the Cu2–Cu3 pairs at 3.53 Å, all of the Cu2–Cu2 pairs at 3.79 Å, all of the Cu3–Cu3 pairs at 3.79 Å, all of the Cu2–Cu2 pairs at 3.95 Å and none of the Cu2–Cu3 pairs at 8.16 Å", "energy_meV_per_magnetic_atom": -108}, {"order": "spins opposed in half of the Am–Cu2 pairs at 3.25 Å, all of the Cu2–Cu3 pairs at 3.53 Å, all of the Cu2–Cu2 pairs at 3.79 Å, all of the Cu3–Cu3 pairs at 3.79 Å, all of the Cu2–Cu2 pairs at 3.95 Å and all of the Cu2–Cu3 pairs at 8.16 Å", "energy_meV_per_magnetic_atom": -106}, {"order": "the ground state's order (spins opposed in half of the Am–Cu2 pairs at 3.25 Å, none of the Cu2–Cu3 pairs at 3.53 Å, all of the Cu2–Cu2 pairs at 3.79 Å, all of the Cu3–Cu3 pairs at 3.79 Å, all of the Cu2–Cu2 pairs at 3.95 Å and all of the Cu2–Cu3 pairs at 8.16 Å)", "energy_meV_per_magnetic_atom": -105}, {"order": "spins opposed in all of the Am–Cu2 pairs at 3.25 Å, none of the Cu2–Cu3 pairs at 3.53 Å, none of the Cu2–Cu2 pairs at 3.79 Å, none of the Cu3–Cu3 pairs at 3.79 Å, none of the Cu2–Cu2 pairs at 3.95 Å and none of the Cu2–Cu3 pairs at 8.16 Å", "energy_meV_per_magnetic_atom": 0}]}, "structure": {"cell": {"a": 3.799, "b": 3.932, "c": 11.691}, "sites": [["Ra", "1a", 0, 0, 0], ["Sr", "1a", 0, 0, 0.3524], ["Cu", "1d", 0.5, 0.5, 0.1828], ["Cu", "1d", 0.5, 0.5, 0.5209], ["Cu", "1d", 0.5, 0.5, 0.8182], ["Am", "1a", 0, 0, 0.669], ["O", "1b", 0, 0.5, 0.5478], ["O", "1b", 0, 0.5, 0.7918], ["O", "1c", 0.5, 0, 0.1908], ["O", "1c", 0.5, 0, 0.5461], ["O", "1c", 0.5, 0, 0.7914], ["O", "1d", 0.5, 0.5, 0.0226], ["O", "1d", 0.5, 0.5, 0.341]], "relaxed_in": "r²SCAN+U (U = 3 eV on Cu)", "starting_structure": "a guess, made by putting other elements into another crystal's structure, with its cell estimated from like compounds, by learned potentials and a fit to DFT's volumes"}, "ground_state": {"method": "r²SCAN+U", "program": "dft", "energy_above_hull_meV_per_atom": 88}, "notes_on_the_results": {"notes": ["By their coarse meshes of k-points, the list's energies can be several meV off.", "One compound that might be among its lowest competing phases, Ra₈Sr₂Cu₁₅Am₅O₃₅ (structure by analogy, space group Pmm2, with 65 atoms in its primitive cell), went uncalculated, so the energy above the hull may be too low.", "Spins are opposed in half of the Am–Cu2 pairs at 3.24 Å and in half of the Am–Cu3 pairs at 3.24 Å. The pairs that O bridges at over 140° are Cu–O–Cu at 3.80 Å (161 to 162°) and 3.93 Å (162 to 163°), all opposed.", "This is the lowest state found from 39 collinear starts. The list's distances and energies, per magnetic atom, are from rougher runs with fewer k-points, on the structure relaxed from parallel spins. With the two compared states relaxed and with the full k-points, this state lies 48 meV per magnetic atom below the state that parallel spins led to. The order that is lowest in the list ends 0.3 meV per magnetic atom above this one. Some spins of a parallel start turned over by themselves, so there is no relaxed parallel state to compare with. One of the rougher runs did end with its spins parallel, at −30 on the list's scale. The list leaves out further states, from −103 up. The atoms that count as magnetic here are 2/3 of the Cu and all of the Am.", "The electrons with a U may settle in several states, and this is the lowest that a search found in this cell.", "The crystal comes out as a metal with its U, which suits insulators: a U favours moments, and an order of charges or orbitals that would open a gap can be missed."]}}